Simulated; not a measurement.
{"title": "The resistivity that dilute Cl adds to Cu", "method": "Plane-wave PAW DFT in our DFT code, at 570 eV with a Fermi–Dirac smearing of 0.1 eV. In a small cell of 64 sites, r²SCAN relaxed each defect from one or more shaken starts with no symmetry, and the lowest end was searched for lower electronic and magnetic states in each functional but LAK, which is run without spin, and only where r²SCAN finds no moment. A moment that gains under 0.01 eV is dropped. That form, and up to two within 0.2 eV of it, were then relaxed with their symmetry held in a large cell of 216 sites at the crystal's own lattice, which chose between them. The resistivity is that of a lone defect in the infinite metal, to all orders in the large cell's self-consistent potential (on 3×3×3 k-points), and is averaged over its equivalent sites and orientations. One at.% is one defect for each 100 of the crystal's atoms. PBEsol, RPBE and LAK take the same structure, scaled to their own volume of the crystal. It's the cold, dilute limit, with no phonons, clusters or Kondo effect, and with no spin–orbit coupling unless that is named.", "our tests": "In our r²SCAN tests on about ten symmetric defects in six good metals, a denser mesh or a smearing of 0.04 eV changed the resistivity by at most 2%, and a cell of half the size by at most 4% (or 5% for one very weak scatterer). On 28 impurities' places, about twice as many fresh starts of the same kinds found nothing lower by more than about 0.01 eV, but other kinds of start often did. The functionals' spread is no bound on the error. Every guest between the sites also had a separate search, which began with it in a host atom's place. That found a lower form for about one in twelve, all in compounds, and their records give that form or tell of it. About half of all the guests between the sites also had a wider search in VASP, which led to a form lower than ours for about 4% of them, so some of the rest probably have one too. Where H, B, C, N, O, F, P, S, Cl or Ar stands for a host atom, it was also searched from farther off that site. That found a lower form or pair at about one site in five, as their records say. Other guests had that search only in a few roomy hosts. About 600 of the searched sites also had a wider search in VASP, which led to a still lower form or pair at about 4% of them, so some of the rest probably have one too.", "lab check": "This method passed its lab check on elemental metals. The main method differed from the measured residual resistivities of 67 solutes and vacancies, in 12 elemental metals, by 30% on average, where our limit for passing is 35%. The 6 vacancies were off by a factor of 1.6 on average (5 too high), and the 12 solutes in cobalt by a factor of 1.6 on average (11 too low). The worst was a magnetic solute, too low by a factor of 4.9 in r²SCAN, but within a quarter in three other functionals. The main method differed from 6 less certain values, among them Ru's only two, by a factor of 2.3 on average. We found no measurement for Rh, Ir or a compound.", "host": {"formula": "Cu", "structure": "fcc", "space group": "Fm-3m (225)", "a, b and c in r²SCAN, Å": [3.576, 3.576, 3.576]}, "defects": [{"defect": "Cl between the sites", "the added resistivity in the dilute limit, in µΩ·cm per at.%, as a mean over directions": {"r²SCAN": 8.23, "PBEsol": 8.16, "RPBE": 7.97, "LAK": 8.2}, "the methods' range, as % of their mean": 3, "that resistivity from the small cell, in r²SCAN": {"relaxed": 8.12}, "the relaxed defect, in r²SCAN": {"nearest atoms' distances from it, Å (and those of their sites in the perfect crystal)": ["6 Cu at 2.18 (1.79)"], "largest move of a host atom, Å": 0.39, "swelling of the crystal at a fixed number of sites, Å³, from the stress": 28.4, "Bader charge, e": -0.7}, "search": {"starts": 3, "of which ended in this form": 2, "next lowest ends, in r²SCAN": [{"eV higher, in the small cell": 0.5, "nearest atoms": {"Cu": 4}, "shortest distance, Å": 2.04}]}, "doubts": ["Some of these results are doubtful; see the notes after them."], "notes_on_the_results": {"doubts": ["Its r²SCAN energy of formation is about 0.4 eV lower than in the small cell, and so may not have converged."]}}, {"defect": "Cl on the Cu site", "the added resistivity in the dilute limit, in µΩ·cm per at.%, as a mean over directions": {"r²SCAN": 8.8, "PBEsol": 8.89, "RPBE": 8.56, "LAK": 8.68}, "the methods' range, as % of their mean": 4, "that resistivity from the small cell, in r²SCAN": {"relaxed": 8.8, "with the host's atoms left on their sites": 9.14}, "the relaxed defect, in r²SCAN": {"nearest atoms' distances from it, Å (and those of their sites in the perfect crystal)": ["12 Cu at 2.62 (2.53)"], "largest move of a host atom, Å": 0.09, "swelling of the crystal at a fixed number of sites, Å³, from the stress": 8.7, "Bader charge, e": -0.61}, "search": {"starts": 2, "of which ended in this form": 2}}], "where it sits": {"about": "Each place's energy over the lowest one's, in eV, with any host atom that it replaces returned to the crystal. Vibrations are left out, and this doesn't say how much dissolves.", "between the sites": {"r²SCAN": 2.4, "PBEsol": 2.47, "RPBE": 2.13}, "on the Cu site": {"r²SCAN": 0.0, "PBEsol": 0.0, "RPBE": 0.0}}, "series": ["The resistivity of Cl between the sites in conductors for wiring", "The resistivity of foreign atoms between the sites of Cu", "The resistivity of Cl in place of an atom in conductors for wiring", "The resistivity of foreign atoms on the Cu site of Cu"], "structures, in r²SCAN": {"crystal": {"primitive vectors, Å": [[0.0, 1.7879, 1.7879], [1.7879, 0.0, 1.7879], [1.7879, 1.7879, 0.0]], "atoms, Å": ["Cu 0 0 0"], "supercell, in primitive vectors": [[6, 0, 0], [0, 6, 0], [0, 0, 6]]}, "Cl between the sites": {"place in the crystal, Å": [1.788, 1.788, 1.788], "nearest atoms, from there": ["Cl 0 0 0", "Cu 0 0 -2.182", "Cu 0 -2.182 0", "Cu 2.182 0 0", "Cu -2.182 0 0", "Cu 0 2.182 0", "Cu 0 0 2.182", "Cu -1.82 -1.82 -1.82", "Cu 1.82 1.82 -1.82", "Cu 1.82 -1.82 1.82", "Cu 1.82 1.82 1.82", "Cu -1.82 -1.82 1.82", "Cu -1.82 1.82 -1.82", "Cu -1.82 1.82 1.82", "Cu 1.82 -1.82 -1.82"]}, "Cl on the Cu site": {"place in the crystal, Å": [0.0, 0.0, 0.0], "nearest atoms, from there": ["Cl 0 0 0", "Cu 1.849 1.849 0", "Cu -1.849 -1.849 0", "Cu 1.849 0 1.849", "Cu 0 -1.849 1.849", "Cu -1.849 0 -1.849", "Cu 0 1.849 -1.849", "Cu 0 1.849 1.849", "Cu -1.849 0 1.849", "Cu -1.849 1.849 0", "Cu 0 -1.849 -1.849", "Cu 1.849 0 -1.849", "Cu 1.849 -1.849 0", "Cu 0 0 3.594", "Cu 0 3.594 0", "Cu -3.594 0 0", "Cu 3.594 0 0", "Cu 0 -3.594 0", "Cu 0 0 -3.594"]}}, "run_times": ["r²SCAN relaxation of the perfect crystal in our DFT code (1 atoms): 4 s on 8 vCPUs (AMD EPYC).", "r²SCAN relaxations from several starts, without symmetry, in our DFT code, 2 runs (64 to 65 atoms): 569 to 573 s each on 16 vCPUs (AMD EPYC).", "r²SCAN search for lower electronic states in our DFT code, 2 runs (64 to 65 atoms): 262 to 361 s each on 16 vCPUs (AMD EPYC).", "PBEsol stresses of the perfect crystal, for its volume, in our DFT code (1 atoms): 5 s on 8 vCPUs (AMD EPYC).", "PBEsol search for lower electronic states in our DFT code, 2 runs (64 to 65 atoms): 102 to 226 s each on 16 vCPUs (AMD EPYC).", "RPBE stresses of the perfect crystal, for its volume, in our DFT code (1 atoms): 6 s on 8 vCPUs (AMD EPYC).", "RPBE search for lower electronic states in our DFT code, 2 runs (64 to 65 atoms): 107 to 148 s each on 16 vCPUs (AMD EPYC).", "r²SCAN relaxation in our DFT code, 2 runs (216 to 217 atoms): 75 to 164 s each on 16 vCPUs (AMD EPYC).", "r²SCAN residual resistivity in our DFT code, 5 runs (64 to 217 atoms): 28 to 226 s each on 16 vCPUs (AMD EPYC).", "PBEsol residual resistivity in our DFT code, 2 runs (216 to 217 atoms): 191 to 207 s each on 16 vCPUs (AMD EPYC).", "RPBE residual resistivity in our DFT code, 2 runs (216 to 217 atoms): 209 to 215 s each on 16 vCPUs (AMD EPYC).", "LAK stresses of the perfect crystal, for its volume, in our DFT code (1 atoms): 6 s on 8 vCPUs (AMD EPYC).", "LAK residual resistivity in our DFT code, 2 runs (216 to 217 atoms): 206 to 247 s each on 16 vCPUs (AMD EPYC).", "r²SCAN single point on the perfect supercell in our DFT code, 2 runs (64 to 216 atoms): 12 to 19 s each on 16 vCPUs (AMD EPYC).", "PBEsol single point on the perfect supercell in our DFT code (216 atoms): 17 s on 16 vCPUs (AMD EPYC).", "RPBE single point on the perfect supercell in our DFT code (216 atoms): 21 s on 16 vCPUs (AMD EPYC).", "r²SCAN stresses of the perfect crystal, for its volume, in our DFT code (1 atoms): 7 s on 8 vCPUs (AMD EPYC)."]}